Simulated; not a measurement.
{"title": "On β-ZrF₄(100) with one added ZrF₄ unit, one Zr atom takes 4 hfac in exchange for the surface's halide", "sort": "ligand exchange", "process": "A model of a step in thermal atomic layer etching. Materials and reagents are varied systematically, so this pair needn't be a known or workable etch.", "surface": "β-ZrF₄(100) with one added ZrF₄ unit. The reacting atom is the added Zr. As prepared it has 6 F as neighbours, of which 2 F are terminal. But the starting surface here is a rebuilt form that a search found, 0.06 eV below the prepared one in r²SCAN+rVV10, in which the Zr atom has 6 F as neighbours.", "notation": "Each energy is that of its equation's right side less the left, so it's negative where energy is released. What isn't in square brackets is a gas. hfac is hexafluoroacetylacetonate.", "series": [{"series": "On fluorides and fluorinated surfaces, a metal atom takes 4 hfac in exchange for the surface's halide", "what_changes": "the surface", "here": "β-ZrF₄(100) with one added ZrF₄ unit"}, {"series": "On surfaces of ZrF₄, a metal atom takes 4 hfac in exchange for the surface's halide", "what_changes": "the face or the site", "here": "β-ZrF₄(100) with one added ZrF₄ unit"}, {"series": "On β-ZrF₄(100) with one added ZrF₄ unit, one Zr atom takes 4 of an anionic ligand in exchange for the surface's halide", "what_changes": "the ligand", "here": "hfac"}, {"series": "On β-ZrF₄(100) with one added ZrF₄ unit, one Zr atom takes one hfac after another", "what_changes": "their number", "here": 4}, {"series": "On fluorides and fluorinated surfaces, a metal atom takes as many hfac as its valence", "what_changes": "the surface", "here": "β-ZrF₄(100) with one added ZrF₄ unit"}], "method": {"slab": "The slab was cut from the crystal, at r²SCAN+rVV10's lattice, as a stoichiometric and nonpolar one whose ending the learned potential PET-MAD chose. Both its sides were relaxed in r²SCAN+rVV10 before its lowest atoms were held. One formula unit was then put on top, in the lowest place that the potential found, as a model of a rough surface. A search with that potential then led to a lower form of its top, which DFT confirmed and relaxed. For this record DFT relaxed all but the 54 held atoms of the slab's 165 (Zr₃₃F₁₃₂), in a periodic cell of 12.59 by 12.59 Å at 75° (1.54 nm²) that is 35 Å high.", "dft": "Plane-wave PAW DFT in our DFT code, with a cutoff of 570 eV (around which the plane waves fade out), the Γ point alone, Gaussian smearing of 0.02 eV and a dipole correction. Each gas is one molecule in a box, at the same cutoff. Structures were converged on r²SCAN+rVV10's own forces, to 0.03 eV/Å unless a doubt says otherwise, by our optimiser, in which a learned potential only chooses the next point. Each energy is then a single point with a search for lower electronic states, magnetic ones included. The values in HSE06-D3(BJ), rev-vdW-DF2, RPBE and ωB97M-V are such single points on r²SCAN+rVV10's structures, and not those methods' own minima or saddles. RPBE has no dispersion term, so can put a state that dispersion binds, as it does a large adsorbed molecule, far too high.", "search": "Each changed surface was searched with the potential PET-MAD-S 1.6, learned from r²SCAN without spin, with D3(BJ) added, in 432 to 576 relaxations from random starts, short hot dynamics, ligands placed anew and hops of anions. Only forms in which every ligand is whole and bonded to the reacting atom, and no other metal atom has moved by over 1.6 Å, were counted. Those counts include a deeper search, from new starts and with more moves of anions, for the surface with 3 hfac on its Zr atom and 3 F fewer, the surface with 4 hfac on its Zr atom and 4 F fewer and the surface without its Zr atom and 4 F. The vacancy was also searched without the limit on moves, which gained 0.1 eV at most. More starts were then made from these states' forms and their relatives' (with other ligands, or more or fewer, on this slab or a like one), and most were first relaxed and ranked with a second learned potential. Such a start led DFT to the given form of [the starting surface]. This record's counts and times leave out that ranking, and the starts that weren't kept. Molecules' shapes and spins were searched with the learned potential OrbMol-v2. DFT relaxed the lowest one or few of each, and its own lowest is given. A lower form may exist.", "crystal": "The bulk crystal is ZrF₄ in the space group C2/c, relaxed in r²SCAN+rVV10, with a 3×3×4 mesh of k-points."}, "known_errors": ["This sort missed our check against the temperatures at which chlorosilanes and TiCl₄ begin to etch fluoride powders, which tests only an order. Over 17 cases, the energy of an atom's whole removal from one flat face in r²SCAN+rVV10 put 28 of 38 like pairs (74%) in the measured order, where the mark was 75% and chance gives 50%. Those cases rest on seven slabs, and no other ligand or sort of surface was tested.", "A search with twice the effort and another seed led DFT to a form of one of the changed surfaces over 0.1 eV lower in 11 of 46 repeated cases (by up to 1.33 eV). Those repeats were made without any deeper search. On halides, slabs with 1.5 to 2.1 times the atoms changed 12 cases' energies by 0.076 eV on average (2.1% of their mean size), and by at most 0.22. VASP, on the same structures and where it found the same total moments, changed 26 cases' energies by 0.035 eV on average (1.3% of their mean size), and by at most 0.18. A finer k-mesh changed 24 cases' energies by 0.007 eV on average (0.2% of their mean size), and by at most 0.08.", "With two or more ligands on the atom, one search alone can miss a far lower form. ", "Molecules and crystals passed our check of the changes between like cases, against measured or tabulated enthalpies, which include the vibrations that these energies lack. r²SCAN+rVV10's mean errors, with their shares of the enthalpies' mean size, were 0.17 eV (5%) for 19 sublimations of halides, 0.10 eV (9%) for 13 gaseous dimers and adducts, 0.31 eV (33%) for 9 gas reactions that each exchange two to four F for Cl (half of it from InF₃ alone) and 0.33 eV (35%) for 4 reactions that form gaseous acetylacetonates. In the first two groups its values mostly lie above the enthalpies. On r²SCAN+rVV10's structures the four shares were 4, 8, 50 and 52% in HSE06-D3(BJ); 11, 10, 39 and 46% in rev-vdW-DF2; 43, 42, 41 and 53% in RPBE; 4, 5, 35 and 24% in ωB97M-V.", "Energies are electronic ones, extrapolated to no smearing, with no zero-point, thermal or entropy terms and no spin–orbit coupling. They hold for this slab and coverage, and the slab's size wasn't varied for this case.", "These are differences between minima. No barrier was calculated, nor any decomposition of the ligands, and each gas is the one written molecule, though some would condense or form larger ones."], "doubts": ["Some of these results are doubtful; see the notes after them."], "values": [{"quantity": "energy to take up the last ligand from its acid", "definition": "[the surface with 3 hfac on its Zr atom and 3 F fewer] + Hhfac → [the surface with 4 hfac on its Zr atom and 4 F fewer] + HF", "eV": {"r²SCAN+rVV10": 0.43, "HSE06-D3(BJ)": 0.7, "rev-vdW-DF2": 0.66, "RPBE": 1.89, "ωB97M-V": 0.42}, "agreement": "The 4 methods with dispersion agree on the sign, and span 0.28 eV, or 65% of r²SCAN+rVV10's value. RPBE, without dispersion, has the same sign as r²SCAN+rVV10."}, {"quantity": "energy for the atom to leave with its ligands", "definition": "[the surface with 4 hfac on its Zr atom and 4 F fewer] → [the surface without its Zr atom and 4 F] + Zr(hfac)₄", "eV": {"r²SCAN+rVV10": 2.28, "HSE06-D3(BJ)": 1.36, "rev-vdW-DF2": 1.12, "RPBE": -2.95, "ωB97M-V": 2.24}, "agreement": "The 4 methods with dispersion agree on the sign, and span 1.16 eV, or 51% of r²SCAN+rVV10's value. RPBE, without dispersion, has the opposite sign to r²SCAN+rVV10."}, {"quantity": "energy for the atom to leave as its plain halide", "definition": "[the starting surface] → [the surface without its Zr atom and 4 F] + ZrF₄", "eV": {"r²SCAN+rVV10": 2.1, "HSE06-D3(BJ)": 1.54, "rev-vdW-DF2": 1.21, "RPBE": -0.87, "ωB97M-V": 2.12}, "agreement": "The 4 methods with dispersion agree on the sign, and span 0.91 eV, or 43% of r²SCAN+rVV10's value. RPBE, without dispersion, has the opposite sign to r²SCAN+rVV10."}, {"quantity": "energy of the whole removal from this site", "definition": "[the starting surface] + 4 Hhfac → [the surface without its Zr atom and 4 F] + Zr(hfac)₄ + 4 HF", "eV": {"r²SCAN+rVV10": 1.49, "HSE06-D3(BJ)": 1.13, "rev-vdW-DF2": 1.01, "RPBE": 0.53, "ωB97M-V": 1.32}, "agreement": "The 4 methods with dispersion agree on the sign, and span 0.48 eV, or 32% of r²SCAN+rVV10's value. RPBE, without dispersion, has the same sign as r²SCAN+rVV10."}, {"quantity": "energy of the whole removal from the bulk crystal", "definition": "[one Zr atom's share of the bulk crystal] + 4 Hhfac → Zr(hfac)₄ + 4 HF", "eV": {"r²SCAN+rVV10": 1.99, "HSE06-D3(BJ)": 1.88, "rev-vdW-DF2": 1.69, "RPBE": 1.78, "ωB97M-V": 1.83}, "agreement": "The 4 methods with dispersion agree on the sign, and span 0.30 eV, or 15% of r²SCAN+rVV10's value. RPBE, without dispersion, has the same sign as r²SCAN+rVV10."}], "notes": ["HSE06-D3(BJ), rev-vdW-DF2 and above all RPBE put the prepared surface below the rebuilt one, which shifts their values wherever only one side is rebuilt.", "With 3 hfac, 1 of the surface's own F has gone to a new site, and that state's energy includes this, on which the methods can differ much.", "In the search for the surface with 4 hfac on its Zr atom and 4 F fewer, the learned potential met a form 0.17 eV below its own lowest, in which a ligand was no longer bonded to the reacting atom, and which DFT didn't calculate. That form was passed over, so the state may be metastable."], "states": {"about": "All of these are r²SCAN+rVV10's, unless a key names another method. An atom's number is its place in the cell, and a bonded neighbour is any atom within about 1.3 times the sum of the covalent radii. A slab's gap and edges are those of the whole thin slab at its k-points, surface states and underside included, so they aren't the material's own. Where a molecule has no bound empty level, its LUMO is a state of its box. The dipole is the whole cell's, and is positive where its positive end is on top. Numbers differ from state to state. Positions are those of the reacting atom, its ligands and their bonded neighbours, or of the atoms around a vacancy, with the vacuum along +z.", "each": [{"state": "the starting surface", "formula": "Zr₃₃F₁₃₂", "other_starts_relaxed_by_dft_lie_higher_by_eV": [0.06], "bonded_neighbours_Å": {"Zr161": "F164 1.88, F146 2.00, F165 2.04, F162 2.07, F141 2.07, F163 2.08"}, "bonds_that_tie_it_to_the_surface_Å": {"Zr161": [2.0, 2.04, 2.07, 2.07, 2.08]}, "bader_charges_e": {"Zr161": 2.88}, "gap_eV": {"r²SCAN+rVV10": 5.35, "HSE06-D3(BJ)": 6.89}, "band_edges_from_the_vacuum_eV": {"r²SCAN+rVV10": {"highest_filled": -10.2, "lowest_empty": -4.84}, "HSE06-D3(BJ)": {"highest_filled": -11.37, "lowest_empty": -4.48}}, "dipole_e_Å": 0.36, "positions_Å": "F141 9.02 8.54 17.37; F146 10.94 7.50 18.76; Zr161 9.47 8.69 19.39; F162 7.69 9.72 19.18; F163 10.50 10.39 18.79; F164 9.75 8.88 21.24; F165 8.31 7.00 19.41"}, {"state": "the surface with 3 hfac on its Zr atom and 3 F fewer", "formula": "Zr₃₃C₁₅H₃O₆F₁₄₇", "other_starts_relaxed_by_dft_lie_higher_by_eV": [0.0, 0.61, 0.61], "bonded_neighbours_Å": {"Zr160": "F146 2.06, F161 2.19, F141 2.24, O191 2.13, O189 2.15, O175 2.16, O177 2.16, O203 2.21"}, "bonds_that_tie_it_to_the_surface_Å": {"Zr160": [2.06, 2.19, 2.24]}, "ligands'_bonds_to_metal_atoms_Å": ["hfac: O163–Zr30 2.04, O175–Zr160 2.16", "hfac: O177–Zr160 2.16, O189–Zr160 2.15", "hfac: O191–Zr160 2.13, O203–Zr160 2.21"], "rise_from_its_starting_place_Å": 0.76, "bader_charges_e": {"Zr160": 2.83, "O163": -1.23, "O175": -1.23, "O177": -1.2, "O189": -1.2, "O191": -1.2, "O203": -1.21, "sum over the ligands": -1.96}, "gap_eV": {"r²SCAN+rVV10": 2.96, "HSE06-D3(BJ)": 3.78}, "dipole_e_Å": 0.87}, {"state": "the surface with 4 hfac on its Zr atom and 4 F fewer", "formula": "Zr₃₃C₂₀H₄O₈F₁₅₂", "other_starts_relaxed_by_dft_lie_higher_by_eV": [0.0, 0.27, 0.88], "bonded_neighbours_Å": {"Zr160": "O190 2.15, O216 2.15, O202 2.17, O188 2.17, O174 2.20, O176 2.22, F141 2.18, F161 2.19"}, "bonds_that_tie_it_to_the_surface_Å": {"Zr160": [2.18, 2.19]}, "ligands'_bonds_to_metal_atoms_Å": ["hfac: O162–Zr30 2.04, O174–Zr160 2.20", "hfac: O176–Zr160 2.22, O188–Zr160 2.17", "hfac: O190–Zr160 2.15, O202–Zr160 2.17", "hfac: O204–Zr21 2.17, F208–Zr25 2.53, O216–Zr160 2.15"], "rise_from_its_starting_place_Å": 1.52, "bader_charges_e": {"Zr160": 2.82, "O162": -1.24, "O174": -1.23, "O176": -1.2, "O188": -1.21, "O190": -1.21, "O202": -1.2, "O204": -1.22, "O216": -1.22, "sum over the ligands": -2.69}, "gap_eV": {"r²SCAN+rVV10": 2.68, "HSE06-D3(BJ)": 3.49}, "band_edges_from_the_vacuum_eV": {"r²SCAN+rVV10": {"highest_filled": -7.34, "lowest_empty": -4.66}, "HSE06-D3(BJ)": {"highest_filled": -7.84, "lowest_empty": -4.35}}, "dipole_e_Å": 0.86, "positions_Å": "Zr21 5.99 9.70 18.09; Zr25 2.54 11.79 17.87; Zr30 7.35 5.85 17.92; F141 7.78 9.39 19.15; Zr160 8.53 8.34 20.90; F161 8.53 7.08 19.12; O162 6.54 5.11 19.64; C163 5.77 4.85 20.60; C164 5.47 3.36 20.81; F165 6.16 2.63 19.94; F166 4.16 3.11 20.66; F167 5.81 2.98 22.05; C168 5.18 5.76 21.46; C169 5.52 7.11 21.50; C170 4.78 8.00 22.52; F171 3.64 7.45 22.95; F172 5.58 8.19 23.58; F173 4.50 9.20 21.99; O174 6.44 7.67 20.86; H175 4.43 5.39 22.15; O176 8.45 6.23 21.59; C177 9.12 5.61 22.45; C178 9.10 4.07 22.36; F179 8.63 3.66 21.19; F180 8.32 3.58 23.34; F181 10.33 3.57 22.53; C182 9.84 6.17 23.51; C183 9.76 7.54 23.72; C184 10.39 8.16 24.98; F185 9.44 8.59 25.81; F186 11.16 9.20 24.64; F187 11.15 7.27 25.64; O188 9.17 8.38 22.98; H189 10.39 5.55 24.19; O190 10.54 7.59 20.82; C191 11.65 8.06 21.22; C192 12.74 7.03 21.58; F193 12.44 5.81 21.19; F194 12.85 7.02 22.94; F195 13.94 7.38 21.10; C196 11.94 9.39 21.45; C197 10.96 10.34 21.24; C198 11.32 11.81 21.55; F199 11.40 11.94 22.89; F200 12.52 12.15 21.06; F201 10.41 12.66 21.10; O202 9.77 10.12 20.89; H203 12.93 9.68 21.76; O204 5.99 11.03 19.81; C205 5.81 11.94 20.64; C206 4.76 13.01 20.26; F207 4.58 13.94 21.17; F208 3.55 12.33 20.12; F209 4.98 13.60 19.08; C210 6.37 12.02 21.91; C211 7.13 10.98 22.43; C212 7.67 11.13 23.86; F213 7.25 12.25 24.45; F214 9.01 11.16 23.84; F215 7.29 10.10 24.62; O216 7.39 9.90 21.85; H217 6.16 12.88 22.52"}, {"state": "Hhfac", "formula": "C₅H₂O₂F₆", "bonded_neighbours_Å": {"H1": "O14 1.01"}, "bader_charges_e": {"H1": 0.65, "O14": -1.16}}, {"state": "HF", "formula": "HF", "bonded_neighbours_Å": {"H1": "F2 0.92"}, "bader_charges_e": {"H1": 0.72, "F2": -0.72}}, {"state": "the surface without its Zr atom and 4 F", "formula": "Zr₃₂F₁₂₈", "other_starts_relaxed_by_dft_lie_higher_by_eV": [0.28], "bonded_neighbours_Å": {"F141": "Zr21 1.88", "F160": "Zr23 1.87", "Zr21": "F141 1.88, F142 1.91, F114 2.12, F111 2.14, F127 2.17, F110 2.21, F128 2.25", "Zr30": "F147 1.87, F128 2.02, F117 2.04, F134 2.04, F139 2.05, F109 2.12", "Zr26": "F148 1.87, F118 2.07, F122 2.08, F120 2.08, F125 2.10, F126 2.15, F121 2.20", "Zr22": "8 F at 2.07 to 2.14"}, "gap_eV": {"r²SCAN+rVV10": 5.56, "HSE06-D3(BJ)": 7.06}, "dipole_e_Å": 0.02, "positions_Å": "Zr21 5.99 9.62 17.95; Zr22 8.85 8.41 15.14; Zr26 12.36 7.21 17.04; Zr30 7.30 5.73 17.91; F141 6.92 10.15 19.50; F160 11.33 11.30 18.92"}, {"state": "Zr(hfac)₄", "formula": "ZrC₂₀H₄O₈F₂₄", "bonded_neighbours_Å": {"Zr1": "8 O at 2.16 to 2.20"}, "bader_charges_e": {"Zr1": 2.77, "O2": -1.2, "O14": -1.2, "O16": -1.21, "O28": -1.21, "O30": -1.21, "O42": -1.21, "O44": -1.2, "O56": -1.2}, "homo_lumo_gap_eV": {"r²SCAN+rVV10": 3.01, "HSE06-D3(BJ)": 3.83}, "positions_Å": "Zr1 10.55 10.51 11.14; O2 10.20 9.65 9.14; C3 10.80 8.77 8.48; C4 10.19 8.54 7.09; F5 8.91 8.17 7.21; F6 10.22 9.68 6.39; F7 10.83 7.60 6.39; C8 11.93 8.05 8.86; C9 12.52 8.25 10.10; C10 13.76 7.45 10.49; F11 14.78 8.28 10.75; F12 14.15 6.61 9.52; F13 13.52 6.73 11.59; O14 12.14 9.05 11.00; H15 12.36 7.33 8.18; O16 8.82 11.07 12.37; C17 8.01 10.42 13.07; C18 7.16 11.31 14.00; F19 6.23 10.61 14.66; F20 7.97 11.89 14.91; F21 6.55 12.27 13.31; C22 7.83 9.04 13.09; C23 8.56 8.26 12.21; C24 8.32 6.74 12.15; F25 9.45 6.09 12.44; F26 7.94 6.39 10.92; F27 7.38 6.34 13.01; O28 9.44 8.65 11.40; H29 7.09 8.60 13.73; O30 11.23 12.36 12.07; C31 11.38 12.74 13.26; C32 11.60 14.26 13.39; F33 12.67 14.62 12.69; F34 10.54 14.91 12.90; F35 11.77 14.64 14.66; C36 11.38 11.94 14.40; C37 11.26 10.56 14.26; C38 11.31 9.67 15.50; F39 11.57 10.36 16.62; F40 10.12 9.06 15.66; F41 12.24 8.72 15.36; O42 11.09 9.93 13.19; H43 11.52 12.38 15.37; O44 12.10 11.39 9.85; C45 12.07 12.26 8.95; C46 13.43 12.50 8.28; F47 13.84 11.36 7.70; F48 14.34 12.85 9.19; F49 13.38 13.45 7.34; C50 10.96 12.98 8.51; C51 9.71 12.77 9.10; C52 8.50 13.58 8.60; F53 7.55 12.75 8.16; F54 8.82 14.42 7.60; F55 7.99 14.30 9.60; O56 9.42 11.98 10.03; H57 11.06 13.70 7.72"}, {"state": "ZrF₄", "formula": "ZrF₄", "bonded_neighbours_Å": {"Zr1": "F5 1.90, F3 1.90, F2 1.90, F4 1.90"}, "bader_charges_e": {"Zr1": 2.75, "F5": -0.69}}]}, "notes_on_the_results": {"doubts": ["In the surface with 3 hfac on its Zr atom and 3 F fewer the ligands come within 2.7 Å of their periodic images, so its energy is that of a crowded layer.", "In the surface with 4 hfac on its Zr atom and 4 F fewer the ligands come within 2.7 Å of their periodic images, so its energy is that of a crowded layer."]}, "run_times": ["r²SCAN+rVV10 relaxation in our DFT code, with the learned potential PET-MAD choosing the steps, 14 runs (160 to 217 atoms): 61 to 484 s each on 16 vCPUs (AMD EPYC, AMD EPYC 9755, Intel Xeon, Intel Xeon 6975P-C).", "r²SCAN+rVV10 single point in our DFT code, with a search for lower electronic states, 14 runs (160 to 217 atoms): 142 to 962 s each on 16 vCPUs (AMD EPYC, AMD EPYC 9755, Intel Xeon).", "search for low forms with the learned potential PET-MAD and D3(BJ), 11 runs (160 to 217 atoms): 2,568 to 10,005 s each on 16 vCPUs (AMD EPYC, Intel Xeon).", "search for low forms with the learned potential PET-MAD and D3(BJ) (165 atoms): 3,458 s on 32 vCPUs (AMD EPYC).", "rev-vdW-DF2 single point in our DFT code, with a search for lower electronic states, 5 runs (160 to 217 atoms): 96 to 383 s each on 16 vCPUs (AMD EPYC, AMD EPYC 9755, Intel Xeon).", "RPBE single point in our DFT code, with a search for lower electronic states, 5 runs (160 to 217 atoms): 77 to 146 s each on 16 vCPUs (AMD EPYC, AMD EPYC 9755).", "HSE06-D3(BJ) single point in our DFT code, with a search for lower electronic states (165 atoms): 23 s on one H100.", "ωB97M-V single point in our DFT code, with a search for lower electronic states (165 atoms): 79 s on one H100.", "HSE06-D3(BJ) single point in our DFT code, with a search for lower electronic states, 2 runs (204 to 217 atoms): 915 to 1,162 s each on 16 vCPUs (Intel Xeon).", "a run of our DFT code that needed more memory, 2 runs (204 to 217 atoms): 1,640 to 3,490 s each on 16 vCPUs (AMD EPYC, Intel Xeon).", "ωB97M-V single point in our DFT code, with a search for lower electronic states, 2 runs (204 to 217 atoms): 3,801 to 4,814 s each on 32 vCPUs (Intel Xeon).", "search for a molecule's low forms with the learned potential OrbMol-v2, 4 runs (2 to 57 atoms): 13 to 779 s each on 8 vCPUs (AMD EPYC, Intel Xeon).", "r²SCAN+rVV10 relaxation of a molecule in our DFT code, with the learned potential OrbMol-v2 choosing the steps, 4 runs (2 to 57 atoms): 12 to 97 s each on 16 vCPUs (AMD EPYC).", "r²SCAN+rVV10 single point of a molecule in our DFT code, with a search for lower electronic states, 2 runs (15 to 57 atoms): 29 to 114 s each on 16 vCPUs (AMD EPYC).", "rev-vdW-DF2 single point of a molecule in our DFT code, with a search for lower electronic states, 2 runs (15 to 57 atoms): 20 to 62 s each on 16 vCPUs (AMD EPYC).", "RPBE single point of a molecule in our DFT code, with a search for lower electronic states, 2 runs (15 to 57 atoms): 13 to 34 s each on 16 vCPUs (AMD EPYC).", "HSE06-D3(BJ) single point of a molecule in our DFT code, with a search for lower electronic states, 3 runs (5 to 57 atoms): 12 to 19 s each on one H200.", "ωB97M-V single point of a molecule in our DFT code, with a search for lower electronic states, 2 runs (5 to 15 atoms): 14 to 22 s each on one H200.", "r²SCAN+rVV10 single point of a molecule in our DFT code, with a search for lower electronic states, 2 runs (2 to 5 atoms): 32 to 44 s each on 8 vCPUs (AMD EPYC).", "rev-vdW-DF2 single point of a molecule in our DFT code, with a search for lower electronic states, 2 runs (2 to 5 atoms): 18 to 20 s each on 8 vCPUs (AMD EPYC).", "RPBE single point of a molecule in our DFT code, with a search for lower electronic states, 2 runs (2 to 5 atoms): 9 to 12 s each on 8 vCPUs (AMD EPYC).", "HSE06-D3(BJ) single point of a molecule in our DFT code, with a search for lower electronic states (2 atoms): 19 s on 8 vCPUs (AMD EPYC).", "ωB97M-V single point of a molecule in our DFT code, with a search for lower electronic states (2 atoms): 66 s on 8 vCPUs (AMD EPYC).", "HSE06-D3(BJ) single point in our DFT code, with a search for lower electronic states, 2 runs (160 atoms): 21 to 22 s each on one H200.", "ωB97M-V single point in our DFT code, with a search for lower electronic states, 2 runs (160 atoms): 59 to 61 s each on one H200.", "ωB97M-V single point of a molecule in our DFT code, with a search for lower electronic states (57 atoms): 56 s on one H100.", "r²SCAN+rVV10 single point of the bulk crystal in our DFT code, with a search for lower electronic states (30 atoms): 18 s on 16 vCPUs (AMD EPYC).", "rev-vdW-DF2 single point of the bulk crystal in our DFT code, with a search for lower electronic states (30 atoms): 11 s on 16 vCPUs (AMD EPYC).", "RPBE single point of the bulk crystal in our DFT code, with a search for lower electronic states (30 atoms): 10 s on 16 vCPUs (AMD EPYC).", "HSE06-D3(BJ) single point of the bulk crystal in our DFT code, with a search for lower electronic states (30 atoms): 23 s on one H200.", "ωB97M-V single point of the bulk crystal in our DFT code, with a search for lower electronic states (30 atoms): 36 s on one H200."]}